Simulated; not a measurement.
{"material": "amorphous Zr₆₃Hf₃₂La₅ oxide", "nominal_atomic_percent": {"Hf": 10.76, "La": 1.68, "O": 66.39, "Zr": 21.18}, "how_its_cells_were_made": "The learned potential PET-MAD-S 1.6 cooled 6 melts of about 100 atoms (starting temperature 4200 to 4400 K) at 92 to 290 K/ps, with its pressure corrected to DFT's, to 45% of their starting temperature, and then to 300 K in a few ps. VASP, in r²SCAN+rVV10 without spin, then relaxed each glass's atoms and volume at 0 K. Springs kept the hot anions from pairing. So fast a quench leaves more disorder than a real glass has, and the composition may really crystallise or unmix.", "cell": "Number 6 of 6. One cell's values scatter about the glass's.", "atoms_in_the_cell": {"Hf": 11, "La": 2, "O": 67, "Zr": 21}, "structure": {"method": "A learned potential's quench, last relaxed in r²SCAN+rVV10 by our DFT code.", "cubic_cell_side_angstrom": 10.692, "positions_angstrom": {"Hf": [[9.44, 9.12, 0.06], [4.2, 0.96, 2.48], [9.31, 10.0, 5.5], [1.68, 0.31, 6.08], [1.99, 5.91, 0.26], [6.95, 0.52, 0.59], [7.66, 1.03, 8.17], [0.17, 0.73, 8.85], [6.46, 4.31, 6.27], [9.03, 6.49, 5.28], [7.62, 5.77, 1.63]], "La": [[5.47, 8.08, 0.03], [0.59, 0.87, 2.34]], "O": [[8.75, 8.34, 4.13], [0.07, 3.02, 1.23], [6.2, 1.66, 2.09], [6.2, 10.47, 9.53], [8.63, 1.26, 6.37], [1.56, 7.92, 0.68], [3.68, 5.34, 3.82], [5.56, 5.34, 8.08], [2.86, 4.64, 9.11], [10.39, 8.0, 9.3], [9.07, 7.11, 0.82], [4.96, 3.35, 0.3], [7.21, 2.2, 10.04], [5.34, 10.07, 1.62], [8.38, 4.54, 5.53], [4.36, 8.36, 3.61], [2.07, 10.55, 8.26], [6.19, 5.03, 3.04], [1.31, 2.4, 9.32], [6.28, 8.6, 5.18], [4.94, 8.54, 7.7], [9.5, 2.31, 8.75], [2.24, 9.16, 5.51], [5.93, 0.89, 7.18], [8.75, 1.32, 1.37], [0.57, 5.79, 1.84], [9.56, 2.71, 4.14], [3.78, 0.09, 6.57], [8.37, 3.84, 1.92], [2.66, 4.24, 1.08], [0.24, 0.15, 4.6], [6.56, 7.45, 2.48], [0.16, 5.72, 4.77], [10.61, 10.51, 7.1], [3.33, 7.05, 9.67], [0.57, 10.25, 10.4], [10.27, 9.37, 1.92], [2.64, 10.33, 2.81], [8.88, 10.69, 9.55], [4.2, 1.95, 8.93], [3.75, 6.65, 1.56], [2.85, 1.75, 5.13], [6.63, 2.65, 4.92], [7.96, 9.66, 7.12], [1.34, 3.33, 3.57], [2.84, 1.44, 1.08], [1.95, 7.53, 7.67], [7.24, 3.27, 7.76], [3.63, 9.56, 10.11], [8.93, 5.96, 3.21], [0.77, 2.57, 6.65], [2.19, 5.11, 6.54], [10.38, 8.03, 5.93], [0.41, 5.34, 9.75], [6.57, 6.26, 5.67], [7.7, 9.45, 1.15], [5.96, 5.61, 0.4], [8.5, 6.73, 7.25], [7.46, 7.67, 9.36], [8.21, 4.78, 10.16], [10.02, 4.77, 7.56], [1.42, 7.72, 3.54], [5.1, 0.11, 4.23], [8.01, 0.15, 3.92], [4.54, 3.63, 6.07], [3.87, 7.02, 5.83], [4.15, 2.88, 3.23]], "Zr": [[4.3, 9.07, 5.64], [7.78, 2.15, 3.33], [2.77, 8.41, 2.32], [10.43, 4.28, 2.91], [6.26, 4.08, 9.6], [4.92, 1.63, 5.61], [1.46, 7.19, 5.65], [1.88, 8.74, 9.41], [9.14, 2.94, 0.1], [9.34, 6.3, 9.06], [3.61, 6.21, 7.83], [5.31, 6.6, 4.11], [10.27, 7.51, 2.59], [9.49, 3.04, 6.3], [6.94, 8.03, 7.41], [1.11, 4.08, 8.09], [2.78, 3.8, 4.79], [4.5, 4.59, 1.93], [6.7, 9.36, 3.28], [3.04, 2.76, 10.35], [4.36, 0.04, 8.57]]}}, "density": {"method": "The volume that VASP's r²SCAN+rVV10 gave after the learned potential's quench.", "known_error": "It was 4% from the measured density (root mean square) in 45 oxide glasses and dense films.", "g_per_cm3": 7.1}, "thermal_conductivity": {"method": "Calculated by the harmonic theory of Allen and Feldman, in r²SCAN+rVV10 without spin, by our plane-wave PAW DFT code. That relaxed the cell's atoms again at its volume, to 0.003 eV/Å, and found its force constants by perturbation theory, at 500 eV and Γ. They were interpolated to 4×4×4 wavevectors, with the long-ranged forces of the Born charges. A mode's diffusivity sums its couplings to the others by the heat flux, and we gave that sum's delta function a Gaussian's standard deviation of 1.1 meV, which is four spacings of the lower half of the modes. The modes have Bose–Einstein statistics, and the structure is frozen at every temperature. Anharmonicity, the long free paths of sound waves, any electrons' heat and a film's interfaces are left out.", "known_error": "It usually reads low, and it failed its check on films. For about 55 bulk oxide glasses at room temperature, it gave a median 0.8 of the measured value, and 0.65 to 1.1 for eight in ten. About a quarter of those were measured as diffusivities, which we multiplied by our own heat capacities. For 19 oxide and nitride films the median was 0.8 too, but that range was 0.5 to 1.6, and it predicted the changes between one laboratory's films no better than assuming none. In–Zn and In–Ga–Zn oxides read 0.45 to 0.75, and no oxide of Hf or Zr could be checked. Other temperatures are nearly unchecked, and the cold values can be much lower still, as Si₃N₄'s was at 100 K.", "at_300_k_w_per_m_k": 0.977, "along_x_y_and_z_at_300_k_w_per_m_k": [0.989, 0.951, 0.99], "by_temperature_w_per_m_k": {"100 K": 0.474, "150 K": 0.667, "200 K": 0.808, "250 K": 0.907, "300 K": 0.977, "400 K": 1.06, "500 K": 1.11, "600 K": 1.14}}, "dielectric_response": {"method": "Perturbation theory in r²SCAN+rVV10 by our DFT code, on a shifted 2×2×2 mesh, with the ions' part from the harmonic modes at Γ. One soft mode can dominate that part in a cell.", "known_error": "These weren't themselves checked against measurements. In 356 oxide cells both constants were a median 2% above those of a method in VASP, whose static constant erred by about 25% against measured oxides. That one was 1.6 to 1.8 times too high for five of nine films with much La or Zr, and only 0.4 to 0.6 of the four highest measured constants, those of Nb₂O₅, SrTa₂O₆, LaLuO₃ and a bismuth borate.", "electronic_dielectric_constant": 4.77, "static_dielectric_constant": 26.8, "mean_born_charges_e": {"Hf": 5.06, "La": 4.46, "O": -2.58, "Zr": 5.16}}, "notes_on_the_results": {"remarks": ["1 of the 6 melts showed Bragg peaks at first, and ended amorphous only when cooled again, faster."]}, "run_times": ["r²SCAN+rVV10 relaxation, perturbation theory with a field and Allen–Feldman sums in our DFT code (101 atoms): 658 s on 16 vCPUs (AMD EPYC)."]}